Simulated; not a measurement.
{"step": "IrCl(CO)3* → IrCl(CO)2* + CO*", "covered_by": "C2H5*, 4 in the cell, or 3.9 a nm²", "face": "Ir(111)", "about": "Part of a network of reactions for the thermal atomic layer deposition of Ir on itself. The slab was cut from the crystal at rev-vdW-DF2's lattice (a = 3.859 Å), and is 11.1 Å thick, with its lowest 67% of atoms held. In rev-vdW-DF2's tests of this slab with Cl, CO and an adatom, a finer k-mesh than the energies' moved an energy of adsorption by up to 0.02 eV (1.0%), a wider cell (where the site was the same) by 0.05 eV (2.3%), and more held layers by 0.06 eV (2.9%), where the percentages are of those energies' mean size.", "method": "Plane-wave PAW DFT in our DFT code. rev-vdW-DF2 made the structures and vibrations, from starts that learned potentials proposed, and r²SCAN+rVV10, optB88-vdW and RPBE are single points on those structures. optB88-vdW is close kin to rev-vdW-DF2, so their agreement shows little. RPBE has no dispersion, so it binds large fragments too weakly, to the slab and to each other. A star marks what is adsorbed. Energies are electronic, with no zero-point energy unless they say so. PET-MAD ran with D3 dispersion. The slab is Ir96, with its lowest 64 atoms held, in a cell of 1.03 nm² by 30 Å, with a dipole correction. Its k-mesh is 2×2 shifted for structures and 3×3 shifted for energies, which are extrapolated from a Gaussian smearing of 0.2 eV. Each energy had a search for lower electronic states. rev-vdW-DF2's also tested for a magnet, and the other methods have spin only where it found one. In a bond or a structure the slab's atoms are marked (s) and the layer's (l), and z is from the slab's highest atom under the layer alone. Atoms count as bonded within 1.22 times the sum of their covalent radii plus 0.1 Å, and hollows of different stacking aren't told apart. Wavenumbers are with the slab held still, so by the reduced mass the stretch of a bond to one of its atoms is too low, by up to about half where that atom is much the lighter. The layer is held still too, so the stretch of a heavy atom's bond to one of its light atoms can be several times too low. The layer's copies are spectators, and whatever the equation names is added to them. Every structure has that same count, which stay whole on the slab but are arranged anew, and its energy is taken against the layer alone, as its own search arranged it, which needn't be the lowest way. What is added can squeeze the spectators into the rest of a small cell, which can cost more than on a wide face at this coverage. Only a metal atom that is added, bare or in a complex, may bond to spectators, and not if one of its ligands is their like. Any other bond to one counts as another species, and so as another step. Whether such a layer would form, or last at a process's temperature, isn't tested here. Each reactant and product is at its lowest found, in a cell of its own with the whole layer. But IrCl(CO)3* was sought by landing the free molecule, so a lower form may lie behind a barrier. A path may pass through such a form, and the values still count from the given one.", "the_layer_alone_in_rev-vdW-DF2": {"copies_by_their_bonds": {"C to 1 Ir": 4}}, "search": "The learned potential PET-MAD began 18 scans and 40 guesses with the bonds half made, tried tops in 64 further arrangements of the spectators, and refined the lowest. DFT tried 2 of its lowest paths, and a lower one may exist. Moves between sites, of the spectators too, are taken to be faster than the step.", "known_errors": ["Against 15 barriers of small molecules on Ru, Rh, Ir and NiAl, derived from measurements (three are those of functionals that match molecular beams, one of them RPBE), the mean absolute error was 0.41 eV (46% of the mean size) in rev-vdW-DF2, 0.50 (55%) in r²SCAN+rVV10, 0.35 (39%) in optB88-vdW and 0.16 (18%) in RPBE. On average rev-vdW-DF2 put the 7 from the gas 0.56 eV (77%) too low, the 5 splittings on the surface 0.29 eV (31%) too low and the 3 recombinations 0.28 eV (22%) too high. In rev-vdW-DF2, 29 differences between them of over 0.2 eV (0.87 on average) were 58% off, and 86% had the right sign. So rev-vdW-DF2 missed our pass mark (0.2 eV and 25%, with differences under 50% off and 85% right in sign). RPBE met it. Trends between faces are barely tested. No measured case had a halogen, a precursor or a large ligand, or was on Mo or a silicide.", "In all 26 whole reactions that were checked against tabulated enthalpies (of metal halides, carbonyls and RuO₄), all four methods put the way from the gaseous precursor to the film too far uphill, by a mean 1.6 to 1.9 eV a molecule (47% to 57% of the mean size). Their spread doesn't show this error, and how it's shared among the steps is unknown.", "That check is of clean faces. Among spectators only two values were checked, water's binding among O on Ru and CO's barrier to burning among O on Rh (with 0.44 of a layer, against the measured 0.5), and the mean absolute error was 0.18 eV (20% of the mean size) in rev-vdW-DF2, 0.33 (37%) in r²SCAN+rVV10, 0.18 (21%) in optB88-vdW and 0.27 (30%) in RPBE. These are too few for a pass.", "A lower arrangement may exist. A fragment that is no step's reactant has seldom had such a start.", "Of 161 random states and tops on covered faces, a search twice as long from another seed found one lower by over 0.1 eV for 29 (18%), by 1.12 eV at most, and only a higher one for 25. It found one for 1 of the 2 that had none.", "In 14 random cases with no spin in the narrower cells, VASP's r²SCAN+rVV10 gave the saddles' heights over their two ends within 0.008 eV of this program's on average (1.0% of their mean size), and 0.04 eV at worst."], "outcome": "The top is a saddle that was converged on DFT's forces, with a negative curvature along its mode. DFT relaxations from its two sides gave the structures before and after it. Those could stop at 0.05 eV/Å, so either may be a shelf and no true minimum.", "top_above_the_reactants_eV": {"covered": {"rev-vdW-DF2": 0.3, "r²SCAN+rVV10": 0.24, "optB88-vdW": 0.34, "RPBE": 0.45, "range": "0.21 eV, 63% of their mean size (0.10 eV without RPBE)"}, "clean": {"rev-vdW-DF2": 0.02, "r²SCAN+rVV10": 0.02, "optB88-vdW": 0.03, "RPBE": 0.02}}, "top_above_the_free_molecule_eV": {"covered": {"rev-vdW-DF2": -2.32, "r²SCAN+rVV10": -3.04, "optB88-vdW": -2.16, "RPBE": 0.63, "range": "3.67 eV, 180% of their mean size (0.88 eV without RPBE)", "signs": "differ, but only by RPBE's"}, "clean": {"rev-vdW-DF2": -3.31, "r²SCAN+rVV10": -3.93, "optB88-vdW": -3.21, "RPBE": -1.54}}, "rise_of_the_top_from_the_clean_face_eV": {"rev-vdW-DF2": 0.99, "r²SCAN+rVV10": 0.89, "optB88-vdW": 1.05, "RPBE": 2.17, "range": "1.28 eV, 100% of their mean size (0.16 eV without RPBE)", "signs": "agree"}, "entrance": "PET-MAD pressed the molecule through the layer onto the slab and lifted it off in several ways, and DFT relaxed only the highest point of the lowest one or two, with the height of its centre held and springs that keep its bonds from stretching far, which can raise it. A point whose layer then moved by over 0.8 Å is passed over, so the easiest way in may be lower. It lay 5.2 Å from the slab, and at -0.20 eV against the free molecule in rev-vdW-DF2. So no clear barrier over the gas was seen, but the potential may hide one further in.", "rates": {"about": "By transition-state theory, at kT/h over the highest in free energy of the top and the two sides, with no tunnelling, diffusion or count of equivalent paths. Where two fragments meet, a constant is per site, and is to be multiplied by both coverages. The adsorbate's atoms vibrate harmonically on a rigid slab, with imaginary modes and those under 50 cm⁻¹ raised to that, which understates the entropy of what is loosely bound. They leave out the layer's own vibrations and the entropy of its arrangements. The products apart have no energy here, so no rise to them is counted.", "°C": [200, 300, 400], "forward": {"rev-vdW-DF2_zero_point_change_to_the_top_eV": -0.02, "rev-vdW-DF2_prefactor_over_the_top_at_300_°C_per_s": "2.2e+12", "log10_rate_constant_per_s": {"rev-vdW-DF2": [9.3, 9.8, 10.2], "r²SCAN+rVV10": [10.0, 10.4, 10.7], "optB88-vdW": [8.8, 9.5, 9.9], "RPBE": [7.7, 8.6, 9.1], "range": [2.3, 1.8, 1.6], "range_without_RPBE": [1.2, 0.9, 0.8]}}, "from_the_gas": {"about": "Of an ideal gas that is trapped at every collision, and then either leaves or takes this step, on 15 sites a nm². It assumes a free way to where the path begins, which may be a ready hole in the layer, so the real chance may be orders of magnitude lower.", "collisions_per_site_and_s_at_10_Pa": [4600.0, 4200.0, 3800.0], "log10_chance_per_collision_if_the_way_in_is_free": {"rev-vdW-DF2": [0.0, 0.0, 0.0], "r²SCAN+rVV10": [0.0, 0.0, 0.0], "optB88-vdW": [0.0, 0.0, 0.0], "RPBE": [-13.8, -12.5, -11.6], "range": [13.8, 12.5, 11.6], "range_without_RPBE": [0.0, 0.0, 0.0]}}}, "in_rev-vdW-DF2": {"apart": {"IrCl(CO)3*": "Ir to 3 Ir; C to 1 Ir (×2); Cl to 1 Ir"}, "along_the_path": {"before": {"eV_against_the_top_on_the_structures_mesh": -0.28, "parting_Ir1–C2_Å": 2.04, "bonded": "Ir to 3 Ir; C to 1 Ir (×2); Cl to 1 Ir"}, "top": {"eV_against_the_top_on_the_structures_mesh": 0.0, "parting_Ir1–C2_Å": 2.69, "bonded": "Ir to 3 Ir; C to 1 Ir (×2); Cl to 1 Ir"}, "after": {"eV_against_the_top_on_the_structures_mesh": -0.42, "parting_Ir1–C2_Å": 3.26, "bonded": "Ir to 3 Ir; C to 3 Ir; C to 1 Ir; Cl to 1 Ir"}}, "at_the_top": {"bonds_to_the_slab_Å": {"Ir1–Ir(s)": [2.62, 2.73, 2.81], "C2–Ir(s)": [1.88], "C6–Ir(s)": [2.0], "Cl8–Ir(s)": [2.46]}, "own_bonds_Å": {"C2–O3": 1.17, "Ir1–C4": 1.86, "C4–O5": 1.16, "Ir1–C6": 2.02, "C6–O7": 1.19, "Ir1–Cl8": 2.46}, "bader_charge_e": -0.65, "bader_charges_e": {"Ir1": 0.46, "C2": 0.86, "O3": -1.11, "C4": 0.95, "O5": -1.09, "C6": 0.78, "O7": -1.1, "Cl8": -0.39}, "work_function_eV": {"the_layer_alone": 4.7, "with_it": 5.13}, "wavenumbers_cm-1": "127i 63 82 91 94 107 120 142 149 185 233 241 257 381 402 427 457 460 464 498 553 1741 1878 1985", "to_the_nearest_spectators_Å": ["C4–H(l) 2.36", "C6–H(l) 2.42", "Cl8–H(l) 2.57"], "structure_Å": "Ir1 0.00 0.00 2.10; C2 -0.43 -2.61 1.65; O3 -0.45 -3.08 2.73; C4 0.31 1.04 3.62; O5 0.47 1.65 4.59; C6 -1.90 0.69 2.06; O7 -2.66 0.95 2.94; Cl8 2.18 -1.13 2.30; Ir(s) -0.42 -1.71 0.01; Ir(s) -1.79 0.74 0.06; Ir(s) 0.96 0.75 -0.21; Ir(s) 2.36 -1.65 -0.11; H(l) 1.15 2.76 2.25; H(l) -2.58 -1.58 2.56; H(l) 3.91 -3.02 2.42"}}, "notes": ["In RPBE the reactant lies above the free molecule at this structure, so barriers and rates from that state mean little there."], "doubts": ["Some of these results are doubtful; see the notes after them."], "notes_on_the_results": {"doubts": ["In rev-vdW-DF2 2 of 5 starts of IrCl(CO)3* didn't stay as they were. The lowest of those became Ir(CO)3* + Cl*, 0.01 eV below the given state, which may be short-lived.", "On PET-MAD 7 of 56 starts of IrCl(CO)3* broke up, so it may split where it reaches the slab, as most of those starts put it in a ready hole in the layer. Its state is only the lowest that stayed whole.", "On PET-MAD 22 of 64 starts of IrCl(CO)3* on the clean face broke up, so it may split as it lands. Its state is only the lowest that stayed whole."]}, "run_times": ["a search for a fragment's layers with the learned potential PET-MAD (173 atoms): 4,921 s on 16 vCPUs (AMD EPYC).", "anneals by molecular dynamics, and relaxations with a learned potential, and not DFT (124 atoms): 116 s on one shared H100.", "relaxations with a learned potential, and not DFT (124 atoms): 2 s on one shared H100.", "rev-vdW-DF2 relaxation of a slab in our DFT code, 5 runs (124 atoms): 97 to 375 s each on 16 vCPUs (AMD EPYC, Intel Xeon).", "rev-vdW-DF2 single point on a slab in our DFT code, with a search for lower electronic states, 4 runs (124 to 132 atoms): 52 to 546 s each on 16 vCPUs (AMD EPYC).", "a search for a fragment's poses with the learned potential PET-MAD (104 atoms): 757 s on 16 vCPUs (AMD EPYC).", "a search for a step's saddles with the learned potential PET-MAD, 2 runs (104 to 132 atoms): 642 to 1,869 s each on 16 vCPUs (AMD EPYC, Intel Xeon).", "a search for a fragment's poses among spectators with the learned potential PET-MAD (132 atoms): 2,247 s on 16 vCPUs (Intel Xeon).", "rev-vdW-DF2 search for a saddle and its ends in our DFT code, with the learned potential PET-MAD choosing the steps (132 atoms): 1,581 s on 16 vCPUs (AMD EPYC).", "r²SCAN+rVV10 single point on a slab in our DFT code, with a search for lower electronic states, 2 runs (124 to 132 atoms): 473 to 505 s each on 16 vCPUs (Intel Xeon).", "optB88-vdW single point on a slab in our DFT code, with a search for lower electronic states, 2 runs (124 to 132 atoms): 208 to 304 s each on 16 vCPUs (Intel Xeon).", "RPBE single point on a slab in our DFT code, with a search for lower electronic states, 2 runs (124 to 132 atoms): 77 to 100 s each on 16 vCPUs (Intel Xeon).", "rev-vdW-DF2 force constants of an adsorbate by finite differences in our DFT code, 2 runs (132 atoms): 992 to 2,141 s each on 16 vCPUs (Intel Xeon)."]}